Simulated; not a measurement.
{"formula": "La2Pd3ZnAs4", "space_group": "P-4m2", "property": "electric field gradients and quadrupole couplings", "method": {"name": "r²SCAN", "program": "dft", "known_error": "In our tests on 74 crystals, 83 quadrupole couplings of various elements lay typically 10% from the measured ones, and within 25% four times in five, though small ones can be far off."}, "notes": ["The gradients are for atoms at rest. Vzz is the tensor's principal value of largest size. A coupling is the size of eQVzz/h, for the isotope's tabulated quadrupole moment Q (Stone, IAEA, INDC(NDS)-0833, 2021). A site's number counts its element's sites in the structure's order."], "caution": "Some of these results are doubtful; see the notes after them.", "structure": {"cell": {"a": 4.457, "c": 10.008}, "sites": [["La", "2g", 0, 0.5, 0.2567], ["Pd", "1a", 0, 0, 0], ["Pd", "2g", 0, 0.5, 0.6176], ["Zn", "1b", 0.5, 0.5, 0], ["As", "1c", 0.5, 0.5, 0.5], ["As", "1d", 0, 0, 0.5], ["As", "2g", 0, 0.5, 0.8663]], "relaxed_in": "r²SCAN", "starting_structure": "a calculated one from the Alexandria database"}, "values": {"sites": {"La": {"Vzz_1e21_V_per_m2": -1.68, "asymmetry": 0.16, "isotope": "139La", "quadrupole_coupling_size_MHz": 8.37, "highest_NQR_line_MHz": 1.79}, "Pd1": {"Vzz_1e21_V_per_m2": null}, "Pd2": {"Vzz_1e21_V_per_m2": null}, "Zn": {"Vzz_1e21_V_per_m2": -0.94, "asymmetry": 0.0, "isotope": "67Zn", "quadrupole_coupling_size_MHz": 2.78, "highest_NQR_line_MHz": 0.833}, "As1": {"Vzz_1e21_V_per_m2": -11.9, "asymmetry": 0.0, "Vzz_axis": "along c", "isotope": "75As", "quadrupole_coupling_size_MHz": 89.6, "highest_NQR_line_MHz": 44.8}, "As2": {"Vzz_1e21_V_per_m2": -11.8, "asymmetry": 0.0, "Vzz_axis": "along c", "isotope": "75As", "quadrupole_coupling_size_MHz": 88.6, "highest_NQR_line_MHz": 44.3}, "As3": {"Vzz_1e21_V_per_m2": -5.18, "asymmetry": 0.96, "Vzz_axis": "at right angles to c", "isotope": "75As", "quadrupole_coupling_size_MHz": 39.0, "highest_NQR_line_MHz": 22.3}}}, "ground_state": {"method": "r²SCAN", "program": "dft", "energy_above_hull_meV_per_atom": 84, "magnetic_order": "none"}, "notes_on_the_results": {"notes": ["In 10²¹ V/m², Vzz comes out as −1.27 (asymmetry 0.00) at Pd1 and −1.5 (asymmetry 0.68) at Pd2. That isn't given as a value, since it's what is left of large parts that cancel, on which our codes have disagreed.", "By Löwdin's projections, As1's p orbital along the axis of Vzz holds 1.31 electrons, and the two across it 1.13 each on average; As2's p orbital along the axis of Vzz holds 1.32 electrons, and the two across it 1.13 each on average; As3's p orbital along the axis of Vzz holds 1.35 electrons, and the two across it 1.33 each on average. These counts move charge from anions to cations, so they compare only between sites with like neighbours, and to about 0.03 electron. In our tests an imbalance of under 0.2 electron followed the gradient poorly.", "At La and Zn, a coarser mesh of k-points may change the gradient by up to a quarter, or by 0.04 × 10²¹ V/m² where it is small.", "Where the asymmetry is near 1, Vzz's sign and axis say little."]}, "run_times": {"this_property": ["r²SCAN single point with electric field gradients, 2 runs (10 atoms): 12 s (968 k-points) and 24 s (1,944 k-points) on 16 vCPUs (AMD EPYC).", "r²SCAN single point (10 atoms, 432 k-points): 79 s on 4 vCPUs (Intel Xeon).", "Together these used 15 vCPU-minutes."]}}